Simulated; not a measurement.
{"formula": "CoPt", "space_group": "Pmma", "property": "surface energy and work function", "of": {"face": "(0 0 1)", "termination": "Pt, with Co at 0.74 Å beneath it as cut"}, "method": {"name": "r²SCAN on a slab", "program": "dft", "known_error": "In our r²SCAN tests on four faces of Fe and Ni, work functions were 0.25 to 1.0 eV too low, and Fe's mean surface energy matched measurement; other magnets' are untested."}, "notes": ["The slab was started in the crystal's magnetic order, and no other was tried at the face.", "The surface stress is rough: in our test on one face of a metal, it went from 0.8 to 1.9 N/m with the mesh and the thickness.", "The moments are sizes, for each element's outermost atoms, however deep those lie. Each is within a sphere whose radius is about 0.4 of its atom's shortest bond, so a change in that bond at the face changes the value by that alone.", "The cut breaks 34.7 Co–Pt (2.75 Å) and 17.4 Pt–Pt (2.71 Å) bonds per nm², for the two new faces together.", "The slab is bare and stoichiometric. A learned potential (PET-OMat) chose its cut and starting positions, from which r²SCAN relaxed it. A reconstruction may have been missed, and no other thickness was tried.", "The values leave out spin–orbit coupling.", "The remaining notes are on the crystal's structure and ground state.", "r²SCAN puts the magnetic metals Cr, Fe and Co too low in energy beside many of their compounds, so one that has been made can seem unstable, most of all where that element is among its competing phases.", "r²SCAN can give a metal moments that are too large, or that the real one lacks, and can choose the wrong order."], "values": {"surface_energy_J_per_m2": 1.77, "work_function_eV": 5.1, "tensile_surface_stress_averaged_over_directions_N_per_m": 2.4, "outer_atoms_move_out_from_slab_middle_A": {"Pt": -0.04}, "moment_within_spheres_of_topmost_atoms_μB": {"Pt": 0.42, "Co": 2.25}, "their_moment_within_spheres_in_the_crystal_μB": {"Pt": 0.45, "Co": 2.24}}, "structure": {"cell": {"a": 4.288, "b": 2.686, "c": 4.639}, "sites": [["Co", "2e", 0.25, 0, 0.1611], ["Pt", "2f", 0.25, 0.5, 0.6788]], "relaxed_in": "r²SCAN", "starting_structure": "a calculated one from the Open Quantum Materials Database", "slab": {"atoms": 12, "thickness_A": 13.9, "surface_cell": {"a": 2.69, "b": 4.29, "gamma": 90.0}}}, "ground_state": {"method": "r²SCAN", "program": "dft", "energy_above_hull_meV_per_atom": 4, "magnetic_order": "ferromagnetic"}, "notes_on_the_results": {"notes": ["Another cut of this face gives 1.95 J/m²."]}, "run_times": {"this_property": ["The learned potential PET-OMat, first guess at the structure, which DFT may not use (4 atoms): 8 s on 4 vCPUs (AMD EPYC).", "The learned potential PET-OMat, screening and relaxations of candidate slabs, 3 runs (at most 96 atoms): from 20 s (1 face) to 1.9 min (12 faces) on 16 vCPUs, summing to 2.8 min.", "r²SCAN relaxation in a fixed cell, 4 runs (spin-polarised, cell with vacuum): from 15 s (12 atoms, 112 k-points, 4 steps) to 59 s (16 atoms, 84 k-points, 4 steps) on 16 vCPUs, summing to 2.8 min.", "r²SCAN single point, 7 runs (spin-polarised): from 11 s (4 atoms, 4,032 k-points) to 71 s (12 atoms, 273 k-points, cell with vacuum) on 16 vCPUs, summing to 4.8 min.", "Together these used 2.8 vCPU-hours.", "These runs were for 4 cuts of its faces together."]}}